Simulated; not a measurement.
{"formula": "BaCa2Y6O12", "space_group": "P-6", "property": "shifts of the vibrations at Γ with pressure", "method": {"name": "harmonic modes at Γ, from force constants by perturbation theory in r²SCAN, in cells with 2% less and more volume, with the shape and atoms relaxed", "program": "The DFT code, with our own scripts for the modes and their slopes", "known_error": "In our tests on 14 insulators without moments, half of 62 measured slopes, all under 10 cm⁻¹ per GPa, were met within 0.4, and nine in ten within 1.1."}, "notes": ["A Grüneisen parameter is −d ln ν/d ln V, and a slope is that times the frequency over the bulk modulus, both at zero pressure and 0 K.", "Under 50 cm⁻¹ neither a Grüneisen parameter nor a slope counts as a value, since a small error in the forces can change them much.", "In our tests, two codes' Grüneisen parameters differed by up to 0.15 for lines above 170 cm⁻¹, and mostly by up to 0.4 for those from 90 to 150, and none under 90 was compared. For a line near 90 cm⁻¹ that pressure softens fast, they were −5.9 and −4.4.", "Polar modes are taken at their transverse frequencies.", "The remaining notes are on the crystal's structure and ground state.", "The gap in r²SCAN is typically 20 to 30% too narrow, by our tests."], "structure": {"cell": {"a": 10.207, "c": 3.379}, "sites": [["Ba", "1a", 0, 0, 0], ["Ca", "1c", "1/3", "2/3", 0], ["Ca", "1f", "2/3", "1/3", 0.5], ["Y", "3j", 0.0008, 0.3481, 0], ["Y", "3k", 0.3471, 0.3467, 0.5], ["O", "3j", 0.1125, 0.8051, 0], ["O", "3j", 0.5288, 0.3922, 0], ["O", "3k", 0.1315, 0.5261, 0.5], ["O", "3k", 0.2777, 0.0985, 0.5]], "relaxed_in": "r²SCAN", "starting_structure": "a calculated one from the Materials Project"}, "values": {"highest_mode_slope_cm-1_per_GPa": 5.9, "highest_mode_gruneisen_parameter": 1.19, "least_gruneisen_parameter_of_modes_from_50_cm-1": -0.4, "modes": [{"frequency_cm-1": 44, "symmetry": "A″", "allowed_in": "infrared", "gruneisen_parameter": null, "slope_cm-1_per_GPa": null, "kinetic_energy_and_motion": "Ba 84%"}, {"frequency_cm-1": 86, "symmetry": "E′", "allowed_in": "Raman and infrared", "gruneisen_parameter": 1.5, "slope_cm-1_per_GPa": 1.0, "kinetic_energy_and_motion": "Ba 48%, Y 32%"}, {"frequency_cm-1": 96, "symmetry": "A″", "allowed_in": "infrared", "gruneisen_parameter": 6.6, "slope_cm-1_per_GPa": 5.1, "kinetic_energy_and_motion": "Ca 84%"}, {"frequency_cm-1": 98, "symmetry": "E″", "allowed_in": "Raman", "gruneisen_parameter": 1.4, "slope_cm-1_per_GPa": 1.1, "kinetic_energy_and_motion": "Y 88%"}, {"frequency_cm-1": 110, "symmetry": "A′", "allowed_in": "Raman", "gruneisen_parameter": -0.4, "slope_cm-1_per_GPa": -0.4, "kinetic_energy_and_motion": "Y 90%"}, {"frequency_cm-1": 111, "symmetry": "A″", "allowed_in": "infrared", "gruneisen_parameter": 6.2, "slope_cm-1_per_GPa": 5.5, "kinetic_energy_and_motion": "Ca 87%"}, {"frequency_cm-1": 112, "symmetry": "E″", "allowed_in": "Raman", "gruneisen_parameter": 1.0, "slope_cm-1_per_GPa": 0.9, "kinetic_energy_and_motion": "Y 89%"}, {"frequency_cm-1": 116, "symmetry": "E′", "allowed_in": "Raman and infrared", "gruneisen_parameter": 3.6, "slope_cm-1_per_GPa": 3.4, "kinetic_energy_and_motion": "O 42%, Ba 26%, Y 23%"}, {"frequency_cm-1": 117, "symmetry": "A′", "allowed_in": "Raman", "gruneisen_parameter": 0.8, "slope_cm-1_per_GPa": 0.7, "kinetic_energy_and_motion": "Y 85%, O 15%"}, {"frequency_cm-1": 134, "symmetry": "E′", "allowed_in": "Raman and infrared", "gruneisen_parameter": 0.8, "slope_cm-1_per_GPa": 0.8, "kinetic_energy_and_motion": "Y 50%, Ca 38%"}, {"frequency_cm-1": 138, "symmetry": "A″", "allowed_in": "infrared", "gruneisen_parameter": 1.3, "slope_cm-1_per_GPa": 1.4, "kinetic_energy_and_motion": "Y 79%, Ca 15%"}, {"frequency_cm-1": 165, "symmetry": "E′", "allowed_in": "Raman and infrared", "gruneisen_parameter": 2.0, "slope_cm-1_per_GPa": 2.7, "kinetic_energy_and_motion": "O 63%, Y 25%"}, {"frequency_cm-1": 173, "symmetry": "A′", "allowed_in": "Raman", "gruneisen_parameter": 1.16, "slope_cm-1_per_GPa": 1.6, "kinetic_energy_and_motion": "O 95%"}, {"frequency_cm-1": 212, "symmetry": "A′", "allowed_in": "Raman", "gruneisen_parameter": 1.25, "slope_cm-1_per_GPa": 2.1, "kinetic_energy_and_motion": "Y 81%, O 19%"}, {"frequency_cm-1": 222, "symmetry": "A′", "allowed_in": "Raman", "gruneisen_parameter": 1.37, "slope_cm-1_per_GPa": 2.4, "kinetic_energy_and_motion": "Y 74%, O 26%"}, {"frequency_cm-1": 233, "symmetry": "E′", "allowed_in": "Raman and infrared", "gruneisen_parameter": 1.3, "slope_cm-1_per_GPa": 2.4, "kinetic_energy_and_motion": "Y 62%, Ca 29%"}, {"frequency_cm-1": 243, "symmetry": "E′", "allowed_in": "Raman and infrared", "gruneisen_parameter": 1.79, "slope_cm-1_per_GPa": 3.5, "kinetic_energy_and_motion": "Ca 53%, Y 27%, O 19%"}, {"frequency_cm-1": 253, "symmetry": "A″", "allowed_in": "infrared", "gruneisen_parameter": 2.74, "slope_cm-1_per_GPa": 5.5, "kinetic_energy_and_motion": "O 81%, Y 16%; stretches Y–O"}, {"frequency_cm-1": 259, "symmetry": "E″", "allowed_in": "Raman", "gruneisen_parameter": 2.46, "slope_cm-1_per_GPa": 5.1, "kinetic_energy_and_motion": "O 92%; stretches Y–O"}, {"frequency_cm-1": 286, "symmetry": "E′", "allowed_in": "Raman and infrared", "gruneisen_parameter": 0.93, "slope_cm-1_per_GPa": 2.1, "kinetic_energy_and_motion": "O 45%, Y 40%"}, {"frequency_cm-1": 289, "symmetry": "E′", "allowed_in": "Raman and infrared", "gruneisen_parameter": 1.11, "slope_cm-1_per_GPa": 2.6, "kinetic_energy_and_motion": "Y 45%, O 42%"}, {"frequency_cm-1": 295, "symmetry": "E″", "allowed_in": "Raman", "gruneisen_parameter": 1.8, "slope_cm-1_per_GPa": 4.2, "kinetic_energy_and_motion": "O 95%; stretches Y–O"}, {"frequency_cm-1": 304, "symmetry": "E′", "allowed_in": "Raman and infrared", "gruneisen_parameter": 1.31, "slope_cm-1_per_GPa": 3.2, "kinetic_energy_and_motion": "O 74%, Y 21%; stretches Y–O"}, {"frequency_cm-1": 306, "symmetry": "A″", "allowed_in": "infrared", "gruneisen_parameter": 1.71, "slope_cm-1_per_GPa": 4.2, "kinetic_energy_and_motion": "O 98%; stretches Y–O"}, {"frequency_cm-1": 325, "symmetry": "A′", "allowed_in": "Raman", "gruneisen_parameter": 1.57, "slope_cm-1_per_GPa": 4.1, "kinetic_energy_and_motion": "O 86%; stretches Y–O"}, {"frequency_cm-1": 347, "symmetry": "E′", "allowed_in": "Raman and infrared", "gruneisen_parameter": 1.64, "slope_cm-1_per_GPa": 4.5, "kinetic_energy_and_motion": "O 90%; stretches Y–O"}, {"frequency_cm-1": 354, "symmetry": "A′", "allowed_in": "Raman", "gruneisen_parameter": 1.73, "slope_cm-1_per_GPa": 4.9, "kinetic_energy_and_motion": "O 95%; stretches Y–O"}, {"frequency_cm-1": 360, "symmetry": "A″", "allowed_in": "infrared", "gruneisen_parameter": 1.59, "slope_cm-1_per_GPa": 4.6, "kinetic_energy_and_motion": "O 96%; stretches Y–O"}, {"frequency_cm-1": 362, "symmetry": "E″", "allowed_in": "Raman", "gruneisen_parameter": 1.58, "slope_cm-1_per_GPa": 4.5, "kinetic_energy_and_motion": "O 96%; stretches Y–O"}, {"frequency_cm-1": 391, "symmetry": "A′", "allowed_in": "Raman", "gruneisen_parameter": 1.1, "slope_cm-1_per_GPa": 3.4, "kinetic_energy_and_motion": "O 85%"}, {"frequency_cm-1": 422, "symmetry": "E′", "allowed_in": "Raman and infrared", "gruneisen_parameter": 1.06, "slope_cm-1_per_GPa": 3.6, "kinetic_energy_and_motion": "O 95%; stretches Y–O"}, {"frequency_cm-1": 428, "symmetry": "E″", "allowed_in": "Raman", "gruneisen_parameter": 1.86, "slope_cm-1_per_GPa": 6.3, "kinetic_energy_and_motion": "O 93%; stretches Y–O"}, {"frequency_cm-1": 429, "symmetry": "A″", "allowed_in": "infrared", "gruneisen_parameter": 1.85, "slope_cm-1_per_GPa": 6.3, "kinetic_energy_and_motion": "O 94%; stretches Y–O"}, {"frequency_cm-1": 433, "symmetry": "E′", "allowed_in": "Raman and infrared", "gruneisen_parameter": 1.07, "slope_cm-1_per_GPa": 3.7, "kinetic_energy_and_motion": "O 97%; stretches Y–O"}, {"frequency_cm-1": 474, "symmetry": "A′", "allowed_in": "Raman", "gruneisen_parameter": 1.17, "slope_cm-1_per_GPa": 4.4, "kinetic_energy_and_motion": "O 88%; stretches Y–O"}, {"frequency_cm-1": 491, "symmetry": "A′", "allowed_in": "Raman", "gruneisen_parameter": 0.94, "slope_cm-1_per_GPa": 3.7, "kinetic_energy_and_motion": "O 94%; stretches Y–O"}, {"frequency_cm-1": 505, "symmetry": "A′", "allowed_in": "Raman", "gruneisen_parameter": 0.95, "slope_cm-1_per_GPa": 3.8, "kinetic_energy_and_motion": "O 87%; stretches Y–O"}, {"frequency_cm-1": 557, "symmetry": "E′", "allowed_in": "Raman and infrared", "gruneisen_parameter": 0.94, "slope_cm-1_per_GPa": 4.2, "kinetic_energy_and_motion": "O 92%; stretches Y–O"}, {"frequency_cm-1": 596, "symmetry": "A′", "allowed_in": "Raman", "gruneisen_parameter": 1.19, "slope_cm-1_per_GPa": 5.7, "kinetic_energy_and_motion": "O 99%; stretches Y–O"}, {"frequency_cm-1": 620, "symmetry": "E′", "allowed_in": "Raman and infrared", "gruneisen_parameter": 1.19, "slope_cm-1_per_GPa": 5.9, "kinetic_energy_and_motion": "O 93%; stretches Y–O"}], "bulk_modulus_GPa": 125, "percent_change_of_axes_for_1_percent_of_volume": {"a": 0.38, "c": 0.24}}, "ground_state": {"method": "r²SCAN", "program": "dft", "energy_above_hull_meV_per_atom": 39, "magnetic_order": "none"}, "notes_on_the_results": {"notes": ["A separate calculation of its harmonic spectrum, by frozen waves, found no imaginary mode at its own wavevectors."]}, "run_times": {"this_property": ["r²SCAN relaxation in a fixed cell, 5 runs (21 atoms, 176 k-points): from 12 s (3 steps) to 24 s (5 steps) on 16 vCPUs (AMD EPYC), summing to 87 s.", "r²SCAN DFPT Γ-point phonons with their ground state, 3 runs (21 atoms, 63 k-points): 67 s to 2.0 min each on 16 vCPUs (Intel Xeon), summing to 4.6 min.", "Together these used 97 vCPU-minutes."]}}